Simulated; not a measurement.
{"material": "amorphous SiO₂/largely crystalline HfO₂ with an oxide layer of 75% Mo and 25% Tc", "family": "dipole layers between amorphous silica and largely crystalline hafnia", "design": {"dopant": "Tc", "codopant": "Mo", "share": 75}, "added_cations_1e14_per_cm2": {"Mo": 5.44, "Tc": 1.81}, "method": "Learned potentials made this structure. NEP89 quenched the two films, and PET-MAD relaxed them, and then, with every mass set to 25 u, melted the middle of the stack at 5000 K, held it at 3200 K for 4.5 ps, cooled it to 1400 K in 9 ps and then to 100 K, and relaxed it. r²SCAN at 500 eV (PAW, Γ point, dipole correction) then relaxed it for up to 12 steps, towards 0.12 eV/Å. Atoms tagged 0 stayed where the potentials put them, and those tagged 2 moved as one body. The undoped stacks' and crystalline oxides' values were calculated beforehand in the DFT code, with the same PAW files. A threshold shift is the vacuum step of a blank, which is the same stack with a layer of HfO₂, less this stack's. In trials with Tc alone, no chain of bonds joined the silica to the hafnia in 8 of 11 cells. The shift of such a cell is that of two separate faces with the oxide between them, and not of a bonded gate stack.", "check_against_measurements": "This method missed its check: for six elements, differences between mean shifts were 0.32 V off, where 0.25 was allowed and predicting no change gives 0.44. That supports a large change's direction, and not its size. The other quantities are unchecked. No measured shift was compared for Mo. No measured shift was compared for Tc.", "limits": "There is no silicon channel, gate metal or fixed charge, and the layer was put at the interface by hand. The potentials have no explicit long-range electrostatics. PET-MAD's energies favour large dipoles more than r²SCAN's do, so it probably exaggerates differences between layers. The slab's free faces can set its gap. The melt's height is fixed by an assumed volume for each oxide, which the added thickness mostly repeats.", "note": "This is one small glass. Its step scatters from glass to glass by 0.6 to 1.2 V, depending on the layer, so only the mean of many is a prediction. A state's shares are as the DFT code divides it among the atoms, and another division would give other shares.", "zero_of_the_shifts": "The blank only adds HfO₂ to HfO₂, which should shift nothing, yet its vacuum step lies 0.26 ± 0.05 V from that of the stack with no layer, for an unknown cause. So the zero of these shifts is unsure by about that much, and those from the blank were mostly more negative than the measured ones.", "r2SCAN": {"vacuum_step_hafnia_less_silica_eV": -1.54, "slab_gap_eV": 2.462, "highest_filled_state_shares": {"O": 0.96, "Si": 0.0, "Hf": 0.04, "Mo": 0.0, "Tc": 0.0}, "lowest_empty_state_shares": {"O": 0.39, "Si": 0.0, "Hf": 0.04, "Mo": 0.56, "Tc": 0.0}, "threshold_shift_V": 0.201, "largest_force_left_eV_per_angstrom": 0.559, "dopants": {"Mo": {"effective_coordination_number": 4.33, "oxygen_bond_angstrom": 1.812, "share_of_its_oxygens_on_Si": 0.21, "share_of_its_oxygens_on_Hf": 0.66}, "Tc": {"effective_coordination_number": 3.9, "oxygen_bond_angstrom": 1.712, "share_of_its_oxygens_on_Si": 0.0, "share_of_its_oxygens_on_Hf": 0.38}}, "Si_O_Si_bridges": 45, "oxygens_on_one_Si": 6, "O_O_bonds": 0}, "structure_from_the_learned_potentials": {"cell_angstrom": [10.5, 10.5, 32.0], "elements": "O Si O O O O Si O O O Si O O O Si O O Si O Si O Si O O O Si O Si Si O Si Si O O O O Si O O O O O Si O O O O O Si Si Si Si O O O O O O O O Si O O Si Si Si O O Si O Si O Hf O O O Hf Hf Hf O O O Hf Hf O O O Hf Hf O O Hf O O O O Hf O O Hf Hf Hf O O O O O O Hf O Hf O O O O O Hf O Hf Hf O Hf O Hf O O O O O O Hf O Hf O O O O O Hf Hf O O O O Mo O O O O Mo Mo O O Mo O O Mo Mo Tc O O O O O O O O O O O Tc O O O O O O", "tags": "101011110110010110111010100010111101110000100001001010100100000101101100222222211122122112121111122112221122211121212121212121212211221212111211111111111111111111111111111111111", "positions_angstrom": [[7.99, 2.638, 13.884], [9.276, 6.598, 9.164], [1.362, 10.335, 10.865], [2.996, 5.014, 5.447], [7.887, 2.695, 11.315], [8.061, 7.848, 12.337], [0.373, 4.813, 12.935], [9.748, 9.819, 12.142], [1.563, 6.036, 7.178], [8.786, 6.188, 10.6], [0.191, 0.556, 11.721], [9.256, 2.443, 7.731], [2.486, 1.594, 9.171], [5.436, 0.742, 13.56], [8.118, 1.306, 7.62], [7.441, 10.41, 11.236], [3.735, 4.457, 11.219], [5.619, 5.34, 8.718], [3.607, 0.409, 11.596], [2.77, 0.316, 10.218], [10.325, 3.906, 14.142], [3.418, 9.474, 7.701], [1.5, 1.181, 16.18], [8.483, 7.932, 8.645], [3.74, 2.569, 13.019], [4.455, 5.193, 6.15], [5.246, 6.572, 5.787], [1.819, 4.564, 6.514], [6.112, 10.044, 14.378], [4.248, 5.209, 7.808], [4.627, 1.386, 12.329], [0.458, 3.028, 10.528], [1.986, 4.694, 13.05], [10.37, 4.18, 11.505], [0.328, 7.123, 9.11], [5.245, 8.683, 14.281], [8.198, 9.47, 12.333], [1.868, 2.708, 11.253], [0.644, 3.569, 9.018], [4.739, 2.2, 7.864], [10.146, 8.079, 6.736], [4.772, 8.794, 7.125], [8.814, 6.431, 12.177], [6.522, 4.073, 8.199], [7.016, 1.912, 6.586], [3.622, 9.763, 9.304], [6.17, 6.789, 8.246], [5.593, 1.754, 11.07], [5.922, 2.996, 7.108], [5.887, 7.631, 6.872], [7.113, 1.4, 10.632], [8.675, 8.676, 7.22], [0.294, 1.485, 13.089], [8.685, 10.321, 7.269], [10.132, 1.63, 10.598], [0.257, 4.085, 6.411], [2.465, 3.141, 7.035], [10.295, 6.339, 12.871], [2.119, 8.528, 7.554], [7.323, 1.287, 9.035], [10.026, 3.853, 7.864], [3.101, 0.407, 6.968], [5.366, 3.873, 5.848], [5.144, 5.039, 11.703], [0.922, 7.451, 7.617], [7.524, 3.609, 12.614], [5.942, 3.937, 12.578], [9.201, 5.213, 8.265], [2.806, 3.587, 12.202], [5.82, 5.424, 10.305], [3.167, 1.871, 7.716], [7.318, 8.254, 6.382], [9.614, 2.501, 25.024], [8.26, 9.505, 26.484], [3.009, 6.001, 26.494], [8.259, 6.0, 26.486], [9.627, 6.0, 25.017], [6.958, 4.248, 26.123], [9.627, 9.502, 25.015], [9.406, 7.882, 21.063], [6.336, 8.428, 21.531], [5.395, 3.2, 20.363], [1.712, 7.75, 26.124], [6.964, 7.751, 26.115], [4.079, 0.751, 20.662], [8.201, 0.765, 24.534], [5.81, 2.503, 26.552], [3.414, 2.685, 19.834], [7.883, 7.535, 22.388], [2.951, 4.243, 24.543], [9.785, 0.517, 21.046], [1.705, 0.753, 26.131], [9.776, 2.55, 16.267], [4.112, 9.544, 22.889], [9.273, 6.037, 22.967], [0.909, 9.078, 19.887], [2.474, 8.275, 18.732], [0.557, 2.501, 26.553], [5.48, 4.248, 24.739], [5.359, 9.681, 20.181], [5.348, 4.133, 22.216], [4.375, 6.001, 25.021], [0.231, 4.248, 24.741], [5.819, 6.006, 26.544], [3.899, 0.044, 15.732], [6.956, 2.866, 22.622], [2.964, 7.753, 24.54], [5.479, 0.755, 24.739], [4.363, 2.502, 25.03], [3.442, 1.797, 18.041], [3.125, 0.817, 22.445], [4.51, 6.03, 22.882], [5.82, 9.499, 26.545], [8.948, 9.528, 22.861], [5.49, 7.752, 24.727], [3.94, 4.338, 18.43], [6.958, 0.754, 26.122], [6.854, 6.177, 19.076], [4.374, 9.503, 25.023], [10.248, 0.54, 17.125], [3.001, 2.504, 26.512], [3.484, 7.654, 22.403], [8.202, 4.242, 24.535], [8.587, 4.237, 22.375], [0.568, 6.004, 26.548], [1.362, 9.488, 22.458], [3.008, 9.504, 26.495], [4.226, 2.451, 22.895], [0.231, 0.755, 24.74], [2.95, 0.765, 24.544], [6.97, 2.184, 19.5], [3.292, 4.476, 21.123], [1.706, 4.248, 26.13], [8.251, 2.503, 26.503], [9.376, 5.161, 18.63], [0.242, 7.752, 24.731], [6.874, 0.569, 20.946], [8.214, 7.753, 24.53], [8.146, 1.042, 22.419], [0.144, 2.417, 20.358], [1.819, 6.521, 22.048], [0.567, 9.498, 26.546], [1.858, 1.86, 21.305], [6.459, 10.293, 15.966], [10.469, 9.342, 21.354], [8.306, 1.06, 18.113], [1.459, 9.542, 17.402], [2.064, 4.615, 16.44], [3.392, 6.951, 17.514], [1.63, 5.237, 20.766], [9.668, 2.147, 14.556], [4.93, 6.339, 12.633], [8.587, 2.862, 20.537], [7.247, 10.064, 17.593], [9.566, 2.445, 22.9], [3.814, 9.674, 18.402], [2.886, 0.388, 17.029], [3.922, 7.564, 13.608], [3.513, 5.229, 17.001], [4.734, 4.947, 15.88], [7.077, 3.585, 18.024], [0.067, 4.454, 21.303], [5.967, 0.657, 18.603], [8.862, 9.378, 17.244], [9.55, 0.44, 15.07], [8.086, 5.115, 12.792], [7.778, 5.919, 16.484], [0.397, 1.385, 18.756], [1.588, 6.363, 19.426], [1.592, 3.642, 19.51], [7.792, 5.24, 18.028], [3.687, 8.213, 20.473], [2.998, 6.878, 14.856], [6.979, 5.458, 21.978], [6.608, 8.797, 18.651], [2.848, 8.357, 12.593], [7.574, 9.835, 13.766]]}, "structure_after_r2SCAN": {"cell_angstrom": [10.5, 10.5, 32.0], "elements": "O Si O O O O Si O O O Si O O O Si O O Si O Si O Si O O O Si O Si Si O Si Si O O O O Si O O O O O Si O O O O O Si Si Si Si O O O O O O O O Si O O Si Si Si O O Si O Si O Hf O O O Hf Hf Hf O O O Hf Hf O O O Hf Hf O O Hf O O O O Hf O O Hf Hf Hf O O O O O O Hf O Hf O O O O O Hf O Hf Hf O Hf O Hf O O O O O O Hf O Hf O O O O O Hf Hf O O O O Mo O O O O Mo Mo O O Mo O O Mo Mo Tc O O O O O O O O O O O Tc O O O O O O", "tags": "101011110110010110111010100010111101110000100001001010100100000101101100222222211122122112121111122112221122211121212121212121212211221212111211111111111111111111111111111111111", "positions_angstrom": [[8.027, 2.657, 13.701], [9.276, 6.598, 9.164], [1.349, 10.387, 10.902], [2.996, 5.014, 5.447], [7.837, 2.828, 11.174], [8.028, 7.939, 12.343], [0.323, 4.883, 12.953], [9.711, 9.9, 12.198], [1.563, 6.036, 7.178], [8.779, 6.248, 10.608], [0.177, 0.62, 11.763], [9.256, 2.443, 7.731], [2.486, 1.594, 9.171], [5.456, 0.936, 13.513], [8.118, 1.306, 7.62], [7.402, 10.529, 11.317], [3.701, 4.617, 11.252], [5.619, 5.34, 8.718], [3.606, 0.464, 11.594], [2.761, 0.323, 10.222], [10.291, 4.016, 14.2], [3.418, 9.474, 7.701], [1.042, 1.801, 16.096], [8.483, 7.932, 8.645], [3.703, 2.669, 12.979], [4.455, 5.193, 6.15], [5.246, 6.572, 5.787], [1.819, 4.564, 6.514], [6.04, 10.226, 14.368], [4.248, 5.209, 7.808], [4.599, 1.505, 12.279], [0.431, 3.077, 10.544], [1.933, 4.77, 13.051], [10.326, 4.213, 11.534], [0.328, 7.123, 9.11], [5.063, 8.942, 14.238], [8.16, 9.561, 12.392], [1.868, 2.809, 11.221], [0.644, 3.569, 9.018], [4.739, 2.2, 7.864], [10.146, 8.079, 6.736], [4.772, 8.794, 7.125], [8.774, 6.518, 12.18], [6.522, 4.073, 8.199], [7.016, 1.912, 6.586], [3.622, 9.763, 9.304], [6.17, 6.789, 8.246], [5.546, 1.84, 10.996], [5.922, 2.996, 7.108], [5.887, 7.631, 6.872], [7.079, 1.476, 10.613], [8.675, 8.676, 7.22], [0.276, 1.559, 13.109], [8.685, 10.321, 7.269], [10.116, 1.676, 10.624], [0.257, 4.085, 6.411], [2.465, 3.141, 7.035], [10.248, 6.408, 12.878], [2.119, 8.528, 7.554], [7.323, 1.287, 9.035], [10.026, 3.853, 7.864], [3.101, 0.407, 6.968], [5.366, 3.873, 5.848], [5.146, 5.112, 11.719], [0.922, 7.451, 7.617], [7.51, 3.686, 12.518], [5.918, 3.965, 12.56], [9.201, 5.213, 8.265], [2.77, 3.701, 12.184], [5.818, 5.449, 10.307], [3.167, 1.871, 7.716], [7.318, 8.254, 6.382], [9.024, 3.198, 24.959], [7.669, 10.202, 26.42], [2.418, 6.698, 26.429], [7.668, 6.698, 26.421], [9.036, 6.697, 24.952], [6.367, 4.946, 26.058], [9.036, 10.199, 24.951], [8.783, 8.574, 20.959], [5.748, 9.084, 21.505], [4.907, 3.808, 20.266], [1.122, 8.448, 26.059], [6.373, 8.449, 26.051], [3.524, 1.426, 20.586], [7.61, 1.462, 24.469], [5.219, 3.2, 26.487], [2.918, 3.331, 19.751], [7.317, 8.211, 22.326], [2.36, 4.94, 24.478], [9.279, 1.192, 21.008], [1.114, 1.45, 26.066], [9.213, 2.765, 16.234], [3.525, 10.238, 22.827], [8.701, 6.714, 22.893], [0.319, 9.709, 19.776], [1.94, 8.901, 18.652], [-0.034, 3.198, 26.489], [4.889, 4.946, 24.674], [4.794, 10.318, 20.132], [4.793, 4.826, 22.108], [3.784, 6.698, 24.957], [-0.36, 4.946, 24.676], [5.228, 6.703, 26.479], [3.493, 0.697, 15.706], [6.4, 3.552, 22.543], [2.373, 8.45, 24.475], [4.888, 1.452, 24.675], [3.772, 3.2, 24.966], [3.025, 2.472, 17.955], [2.588, 1.534, 22.38], [3.928, 6.732, 22.815], [5.23, 10.197, 26.481], [8.397, 10.206, 22.796], [4.899, 8.45, 24.663], [3.543, 5.067, 18.41], [6.367, 1.451, 26.058], [6.955, 6.634, 18.418], [3.784, 10.2, 24.959], [9.784, 0.958, 17.218], [2.41, 3.201, 26.447], [2.868, 8.345, 22.351], [7.611, 4.939, 24.47], [8.024, 4.911, 22.279], [-0.023, 6.702, 26.483], [0.802, 9.995, 22.354], [2.418, 10.201, 26.431], [3.682, 3.144, 22.825], [-0.36, 1.453, 24.676], [2.359, 1.462, 24.48], [6.446, 2.736, 19.407], [2.806, 5.124, 21.039], [1.115, 4.945, 26.065], [7.66, 3.2, 26.438], [9.201, 5.065, 18.263], [-0.349, 8.449, 24.666], [6.31, 1.206, 20.906], [7.624, 8.45, 24.465], [7.603, 1.73, 22.347], [-0.373, 3.08, 20.227], [1.283, 7.095, 21.992], [-0.024, 10.196, 26.482], [1.285, 2.538, 21.276], [6.177, 10.587, 15.957], [9.903, 9.985, 21.258], [7.882, 1.439, 18.256], [1.003, 10.151, 17.323], [2.166, 4.968, 16.083], [2.781, 7.553, 17.373], [1.104, 5.861, 20.677], [9.619, 2.268, 14.572], [5.013, 6.388, 12.709], [8.034, 3.438, 20.47], [6.813, 10.46, 17.673], [8.993, 3.142, 22.851], [3.291, 10.302, 18.342], [2.438, 1.054, 16.956], [3.922, 7.688, 13.475], [3.289, 5.891, 16.916], [4.786, 5.905, 16.124], [6.662, 3.924, 17.756], [-0.502, 5.113, 21.172], [5.496, 1.16, 18.508], [8.442, 9.782, 17.391], [9.496, 0.571, 15.136], [8.033, 5.192, 12.757], [7.862, 5.829, 15.944], [0.041, 1.951, 18.728], [1.05, 7.02, 19.366], [1.118, 4.29, 19.428], [7.686, 5.386, 17.55], [3.101, 8.888, 20.419], [2.826, 7.136, 14.648], [6.416, 6.132, 21.859], [6.072, 9.264, 18.74], [2.993, 8.326, 12.246], [7.511, 9.889, 13.838]]}, "run_times": ["melt and quench of 2 cells with the learned potential PET-MAD, 64 runs (177 atoms): 2,484 to 8,202 s each on 4 vCPUs (AMD EPYC, Intel Xeon).", "r²SCAN relaxation, 128 runs (177 atoms): 149 to 1,150 s each on 16 vCPUs (AMD EPYC, Intel Xeon).", "HSE06 single point, 4 runs (177 atoms): 838 to 1,922 s each on 16 vCPUs (AMD EPYC, Intel Xeon)."]}